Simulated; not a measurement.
{"formula": "CaMgAg", "space_group": "Cmcm", "property": "electric field gradients and quadrupole couplings", "method": {"name": "r²SCAN", "program": "dft", "known_error": "In our tests on 74 crystals, 83 quadrupole couplings of various elements lay typically 10% from the measured ones, and within 25% four times in five, though small ones can be far off."}, "notes": ["The gradients are for atoms at rest. Vzz is the tensor's principal value of largest size. A coupling is the size of eQVzz/h, for the isotope's tabulated quadrupole moment Q (Stone, IAEA, INDC(NDS)-0833, 2021)."], "caution": "Some of these results are doubtful; see the notes after them.", "values": {"sites": {"Ca": {"Vzz_1e21_V_per_m2": -0.89, "asymmetry": 0.6, "isotope": "43Ca", "quadrupole_coupling_size_MHz": 0.878, "highest_NQR_line_MHz": 0.181}, "Mg": {"Vzz_1e21_V_per_m2": 1.37, "asymmetry": 0.06, "Vzz_axis": "at 83° to its shortest bond (to Ag)", "isotope": "25Mg", "quadrupole_coupling_size_MHz": 6.58, "highest_NQR_line_MHz": 1.97}, "Ag": {"Vzz_1e21_V_per_m2": 4.23, "asymmetry": 0.05}}}, "structure": {"cell": {"a": 4.52, "b": 10.906, "c": 6.073}, "sites": [["Ca", "4c", 0, 0.2942, 0.25], ["Mg", "4a", 0, 0, 0], ["Ag", "4c", 0, 0.584, 0.25]], "relaxed_in": "r²SCAN", "starting_structure": "a calculated one from the Open Quantum Materials Database"}, "ground_state": {"method": "r²SCAN", "program": "dft", "energy_above_hull_meV_per_atom": 14, "magnetic_order": "none"}, "notes_on_the_results": {"notes": ["Among the atoms of Mg, Vzz lies along 2 different directions.", "At Ca and Ag, a coarser mesh of k-points may change the gradient by up to a quarter, or by 0.04 × 10²¹ V/m² where it is small.", "The remaining notes are on the crystal's structure and ground state.", "The crystal's relaxation began in space group Pnma with 12 atoms in the primitive cell, and ended within 0.03 Å of the higher symmetry of space group Cmcm.", "The crystal lies 14 meV per atom above another structure of this formula, one from OQMD in space group Pnma."]}, "run_times": {"this_property": ["r²SCAN single point with electric field gradients (6 atoms, 2,688 k-points): 16 s on 16 vCPUs (Intel Xeon).", "r²SCAN single point with electric field gradients (6 atoms, 1,280 k-points): 34 s on 4 vCPUs (Intel Xeon).", "Together these used 6.5 vCPU-minutes."]}}